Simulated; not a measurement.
{"film": "amorphous In–Zn oxide (In:Zn = 1:3)", "defect": "one added H", "method": "Plane-wave PAW DFT in VASP 6.6.1, with the potentials In_d, Ga_d_GW, Zn, O and H, at 450 eV, in a periodic amorphous cell of about 72 metal atoms, made self-consistent at the one k-point (¼, ¼, ¼). Each run begins with a rough one in PBEsol, which in a charged cell gives a BRMIX warning, as it starts from neutral atoms. Every run is a single point at a structure that r²SCAN relaxed in our DFT code, in a cell that a learned potential had quenched. A defect's structure is a minimum from a search about one site. It needn't be the lowest there, nor its charge the stable one. The cell has one defect for about 100 O, and a uniform background cancels any charge. Its O are matched to the perfect film's by the least movement, which also names any vacant site, and a distance from the defect is from the nearest of that site and its H. The O K edge is the absorption of X-rays by one O's 1s electron, in the dipole approximation, as the mean of three polarisations. The cell is made self-consistent, without spin, with a whole 1s electron or half of one taken from that O and from the cell, in the meta-GGA r²SCAN or LAK. With that density held, the empty levels are found at four special k-points. A line's energy is its level, plus the cost in total energy of the whole hole in the same functional, plus one constant for each method, which puts crystalline ZnO's highest peak at 537.6 eV, the median of seven published spectra, which span 1.1 eV. Lines are Gaussians, 1 eV wide at half height, and there are no vibrations or excitations of a second electron. Everything is for 528 to 548 eV. The edge is where the cross-section first reaches 0.25 Mb, the mean energy is weighted by it, and a peak is a maximum that stands out by 3% of the highest. An initial-state shift is the depth of r²SCAN's 1s level with no hole, less the mean in the perfect cell. For that, the levels of the half of the atoms that lie furthest from the defect are aligned with the perfect cell's. The O is the hydroxyl's, or at a vacancy the one within 4 Å whose level the vacancy changes most, up or down. It's compared with the O at the same site of the perfect film. A film's spectrum would be the mean over all its O. The initial-state shifts aren't corrected for the charged defect's periodic images or background. In, Ga and Zn count as bonded to O within 2.65, 2.35 and 2.5 Å, and to H within 2.45, 2.2 and 2.25, and H to O within 1.3.", "film's_making": "The film is modelled by 7 cubic, periodic and stoichiometric cells of 153 atoms, with no surface and no hydrogen of their own. A learned potential cooled each from a melt, at 30 K/ps from 1,900 to 700 K, at no pressure. Most compositions were cooled more slowly, but those like this one then tend to crystallise. 3 more of this film's cells were dropped for beginning to crystallise. r²SCAN relaxed the cells to zero pressure, though a cube keeps a shear stress of about 1 GPa, and aged them: it put a vacancy (neutral, and +2) or a proton at each O, or a hydride beside each metal atom, relaxed, undid that and relaxed again, and kept any form that was over 0.04 eV lower with no O–O or metal–metal bond. A wider search can still find lower ones. A sputtered or ALD film isn't made so, and its structure may differ.", "known_errors": "At three sites in r²SCAN with a whole hole, a 3×3×3 mesh in place of the four k-points changed the cross-section by 1% on average, and moved the edge and peaks by at most 0.1 eV, though a faint peak can come or go. No larger cell was tried, and no second code has repeated a spectrum.", "lab_check": "Six measured peaks of crystalline β-Ga₂O₃, In₂O₃ and Mg(OH)₂ were compared with our nearest ones. On the scale that we had fixed beforehand, from the highest peaks of ZnO and MgO, r²SCAN's with a whole hole were 1.0 eV off on average, or 30% of the peaks' spacing, which misses our bar of 15%. That matched different peaks of MgO, so after seeing the spectra we set the scale here on ZnO alone. On it the miss is 0.5 eV (15%) with a whole hole in either functional, which is no fresh test. Half a hole does as well on the oxides, but gives no separate first peak in the hydroxide. The heights weren't checked, and we found no measured spectrum of a film like these or of a defect.", "series": "O K edges: added H atoms in amorphous In–Zn oxide (In:Zn = 1:3)", "cell": {"name": "cell 3, site 128", "atoms_with_no_defect": "In18 Zn54 O81", "side_Å": 12.39, "film's_density_g/cm³": 6.03}, "charge": "+1", "hydrogen_is": "a hydroxyl", "atoms_within_4_Å_of_the_defect_or_described_below,_by_their_numbers_in_this_cell,_xyz_in_Å": "H 153: 0.00 0.00 0.00; O 129: 0.72 0.63 -0.13; O 125: -1.65 0.13 -1.49; Zn 56: -0.01 1.06 -2.04; Zn 66: 2.26 -0.68 -0.49; Zn 61: 0.59 1.81 1.64; O 150: 1.08 -2.19 -0.84; Zn 65: -1.24 -0.30 2.29; O 109: -1.47 1.59 1.54; Zn 26: -1.98 1.74 -0.33; Zn 44: 0.20 -2.65 0.87; O 128: -1.58 -1.92 1.27; O 98: 0.60 0.12 2.80; In 5: -2.61 -1.44 -0.62; O 108: -0.85 2.84 -1.69; Zn 71: -0.09 -2.63 -2.37; O 115: 3.17 -1.07 1.19; O 84: 3.12 0.76 -1.53; O 74: 1.40 3.31 0.30; Zn 45: 2.08 -1.11 2.91; O 86: 0.93 0.86 -3.66; O 81: -1.69 -3.24 -1.34; Zn 55: 2.66 2.69 -0.98", "about_this_form": ["A wider search in r²SCAN has since found a lower form at this site and charge."], "O": "atom 129", "is": "a hydroxyl's O", "neighbours_(and_how_many_O_each_metal_has)": "Zn at 2.05 Å (4 O), Zn at 2.09 Å (4 O), Zn at 2.13 Å (5 O); H at 0.968 Å", "from_the_defect_Å": 0.97, "in_the_perfect_film": "Zn at 1.97 Å (4 O), Zn at 1.99 Å (4 O), Zn at 2.01 Å (5 O), Zn at 2.02 Å (4 O)", "moved_from_there_Å": 0.56, "initial-state_shift_in_r²SCAN_eV": 0.66, "of_which_the_change_from_the_perfect_film_eV": 1.12, "absorption_in_the_perfect_film": {"cross-section_in_Mb_at_every_0.5_eV_from_528_eV": {"r²SCAN, whole hole": "0.00 0.00 0.00 0.00 0.01 0.04 0.12 0.24 0.42 0.69 0.89 0.83 0.68 0.59 0.52 0.51 0.56 0.68 0.88 0.98 0.85 0.72 0.68 0.66 0.62 0.56 0.51 0.53 0.56 0.55 0.57 0.54 0.43 0.36 0.33 0.34 0.33 0.35 0.39 0.38 0.35", "r²SCAN, half a hole": "0.00 0.00 0.00 0.02 0.04 0.10 0.18 0.30 0.47 0.72 0.89 0.82 0.71 0.62 0.55 0.54 0.61 0.77 0.95 1.04 0.99 0.93 0.85 0.79 0.71 0.64 0.63 0.67 0.67 0.74 0.76 0.63 0.50 0.45 0.43 0.40 0.41 0.46 0.46 0.42 0.38", "LAK, whole hole": "0.00 0.00 0.00 0.00 0.02 0.06 0.14 0.28 0.48 0.74 0.84 0.72 0.62 0.56 0.50 0.50 0.56 0.70 0.88 0.94 0.80 0.67 0.64 0.62 0.60 0.53 0.49 0.51 0.54 0.53 0.55 0.52 0.41 0.34 0.33 0.33 0.33 0.35 0.38 0.37 0.35"}, "peaks_in_eV_(and_Mb)": {"r²SCAN, whole hole": "533.1 (0.90), 537.4 (0.98), 543.1 (0.57), 547.1 (0.39)", "r²SCAN, half a hole": "533.0 (0.90), 537.5 (1.04), 542.8 (0.77), 546.7 (0.47)", "LAK, whole hole": "532.9 (0.84), 537.4 (0.95), 543.1 (0.55), 547.1 (0.38)"}, "edge_eV": {"r²SCAN, whole hole": 531.55, "r²SCAN, half a hole": 531.32, "LAK, whole hole": 531.42}, "mean_energy_eV": {"r²SCAN, whole hole": 538.77, "r²SCAN, half a hole": 538.96, "LAK, whole hole": 538.71}}, "absorption_with_the_defect": {"cross-section_in_Mb_at_every_0.5_eV_from_528_eV": {"r²SCAN, whole hole": "0.00 0.00 0.00 0.00 0.00 0.00 0.00 0.01 0.03 0.09 0.21 0.43 0.71 1.00 1.19 1.11 0.87 0.64 0.59 0.71 0.89 1.05 1.10 0.95 0.80 0.76 0.70 0.63 0.57 0.50 0.45 0.46 0.48 0.47 0.47 0.45 0.41 0.39 0.39 0.39 0.36", "r²SCAN, half a hole": "0.00 0.00 0.00 0.00 0.00 0.00 0.00 0.01 0.04 0.09 0.16 0.27 0.43 0.68 0.92 0.99 0.84 0.65 0.62 0.76 0.98 1.13 1.16 1.09 1.05 1.00 0.92 0.87 0.78 0.69 0.62 0.61 0.61 0.62 0.59 0.52 0.50 0.50 0.49 0.46 0.43", "LAK, whole hole": "0.00 0.00 0.00 0.00 0.00 0.00 0.00 0.01 0.03 0.09 0.23 0.46 0.75 1.03 1.19 1.09 0.86 0.64 0.56 0.67 0.84 0.99 1.06 0.94 0.77 0.73 0.68 0.61 0.56 0.50 0.45 0.44 0.46 0.46 0.46 0.45 0.41 0.38 0.38 0.38 0.35"}, "peaks_in_eV_(and_Mb)": {"r²SCAN, whole hole": "535.1 (1.19), 538.9 (1.11), 544.0 (0.48)", "r²SCAN, half a hole": "535.4 (0.99), 538.8 (1.16)", "LAK, whole hole": "535.0 (1.19), 538.9 (1.06)"}, "edge_eV": {"r²SCAN, whole hole": 533.1, "r²SCAN, half a hole": 533.42, "LAK, whole hole": 533.06}, "mean_energy_eV": {"r²SCAN, whole hole": 539.42, "r²SCAN, half a hole": 540.09, "LAK, whole hole": 539.37}}, "change_from_the_perfect_film_eV": {"edge": {"r²SCAN, whole hole": 1.56, "r²SCAN, half a hole": 2.11, "LAK, whole hole": 1.64}, "mean energy": {"r²SCAN, whole hole": 0.65, "r²SCAN, half a hole": 1.13, "LAK, whole hole": 0.66}}, "run_times": ["r²SCAN ground state, with core levels and field gradients, in VASP, 2 runs (153 to 154 atoms): 263 to 362 s each on 16 vCPUs (AMD EPYC).", "r²SCAN single point with a core hole, and its absorption at that density, in VASP, 2 runs (153 to 154 atoms): 1,363 to 1,365 s each on 16 vCPUs (AMD EPYC).", "r²SCAN single point with half a core hole, and its absorption at that density, in VASP, 2 runs (153 to 154 atoms): 795 to 2,055 s each on 16 vCPUs (AMD EPYC).", "LAK single point with a core hole, and its absorption at that density, in VASP, 2 runs (153 to 154 atoms): 1,022 to 1,182 s each on 16 vCPUs (AMD EPYC, Intel Xeon).", "LAK ground state, with core levels and field gradients, in VASP, 2 runs (153 to 154 atoms): 437 to 536 s each on 16 vCPUs (Intel Xeon)."]}